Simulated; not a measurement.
{"formula": "Sr5Si2As6", "space_group": "Pbam", "property": "electric field gradients and quadrupole couplings", "method": {"name": "r²SCAN+rVV10", "program": "dft", "known_error": "In our tests on 74 crystals, 83 quadrupole couplings of various elements lay typically 10% from the measured ones, and within 25% four times in five, though small ones can be far off."}, "notes": ["The gradients are for atoms at rest. Vzz is the tensor's principal value of largest size. A coupling is the size of eQVzz/h, for the isotope's tabulated quadrupole moment Q (Stone, IAEA, INDC(NDS)-0833, 2021). A site's number counts its element's sites in the structure's order."], "caution": "The crystal's structure or ground state is in some doubt; see the notes after the results.", "structure": {"cell": {"a": 12.245, "b": 13.937, "c": 4.076}, "sites": [["Sr", "2a", 0, 0, 0], ["Sr", "4g", 0.1207, 0.2369, 0], ["Sr", "4g", 0.125, 0.5703, 0], ["Si", "4h", 0.2212, 0.9009, 0.5], ["As", "4g", 0.143, 0.8161, 0], ["As", "4h", 0.0866, 0.3958, 0.5], ["As", "4h", 0.1766, 0.0677, 0.5]], "relaxed_in": "r²SCAN+rVV10", "starting_structure": "a guess, made by putting other elements into another crystal's structure, and relaxing or resizing it with learned potentials"}, "values": {"sites": {"Sr1": {"Vzz_1e21_V_per_m2": -2.26, "asymmetry": 0.61, "isotope": "87Sr", "quadrupole_coupling_size_MHz": 16.6, "highest_NQR_line_MHz": 2.69}, "Sr2": {"Vzz_1e21_V_per_m2": -2.39, "asymmetry": 0.51, "isotope": "87Sr", "quadrupole_coupling_size_MHz": 17.7, "highest_NQR_line_MHz": 2.88}, "Sr3": {"Vzz_1e21_V_per_m2": 1.76, "asymmetry": 0.59, "isotope": "87Sr", "quadrupole_coupling_size_MHz": 13.0, "highest_NQR_line_MHz": 2.1}, "Si": {"Vzz_1e21_V_per_m2": -1.72, "asymmetry": 0.76}, "As1": {"Vzz_1e21_V_per_m2": -25.0, "asymmetry": 0.67, "Vzz_axis": "at 89° to its shortest bond (to Si)", "isotope": "75As", "quadrupole_coupling_size_MHz": 188, "highest_NQR_line_MHz": 101}, "As2": {"Vzz_1e21_V_per_m2": 20.6, "asymmetry": 0.15, "Vzz_axis": "along a (towards a neighbouring Si)", "isotope": "75As", "quadrupole_coupling_size_MHz": 155, "highest_NQR_line_MHz": 77.7}, "As3": {"Vzz_1e21_V_per_m2": 20.6, "asymmetry": 0.22, "Vzz_axis": "towards a neighbouring Si", "isotope": "75As", "quadrupole_coupling_size_MHz": 155, "highest_NQR_line_MHz": 78.0}}}, "ground_state": {"method": "r²SCAN+rVV10", "program": "dft", "energy_above_hull_meV_per_atom": 49, "magnetic_order": "none"}, "notes_on_the_results": {"notes": ["By Löwdin's projections, As1's p orbital along the axis of Vzz holds 1.51 electrons, and the two across it 1.13 each on average; As2's p orbital along the axis of Vzz holds 1.08 electrons, and the two across it 1.43 each on average; As3's p orbital along the axis of Vzz holds 1.09 electrons, and the two across it 1.44 each on average. These counts move charge from anions to cations, so they compare only between sites with like neighbours, and to about 0.03 electron. In our tests such counts followed large changes of a gradient, but not always those of about 10%.", "The remaining notes are on the crystal's structure and ground state.", "In r²SCAN+rVV10, a gap as narrow as this crystal's is often half the real one, or less."]}, "run_times": {"this_property": ["r²SCAN+rVV10 single point with electric field gradients (26 atoms, 81 k-points): 14 s on 16 vCPUs (AMD EPYC).", "r²SCAN+rVV10 single point (26 atoms, 81 k-points): 21 s on 16 vCPUs (AMD EPYC).", "Together these used 9.3 vCPU-minutes."]}}